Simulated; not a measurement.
{"formula": "YAlSe3", "space_group": "Pm", "property": "band gap under pressure", "method": {"name": "r²SCAN+rVV10, from cells of slightly less and more volume with the shape and atoms relaxed, at 0 K", "program": "dft", "known_error": "In our tests of r²SCAN on nine mostly stiff crystals without moments, the gap's dE/d ln V was on average 1.0 eV from the measured one and its dE/dP 7 meV per GPa, though a soft crystal's error per GPa can be many times that."}, "notes": ["The remaining notes are on the crystal's structure and ground state.", "The gap in r²SCAN+rVV10 is typically 20 to 30% too narrow, by our tests."], "caution": "The crystal's structure or ground state is in some doubt; see the notes after the results.", "structure": {"cell": {"a": 8.766, "b": 3.881, "c": 10.061, "beta": 115.1}, "sites": [["Y", "1a", 0, 0, 0], ["Y", "1a", 0.1222, 0, 0.6799], ["Al", "1b", 0.188, 0.5, 0.4057], ["Al", "1b", 0.6724, 0.5, 0.7602], ["Se", "1a", 0.2527, 0, 0.2954], ["Se", "1a", 0.7655, 0, 0.6714], ["Se", "1b", 0.1715, 0.5, 0.9094], ["Se", "1b", 0.3729, 0.5, 0.6656], ["Se", "1b", 0.7789, 0.5, 0.0187], ["Se", "1b", 0.9486, 0.5, 0.4546]], "relaxed_in": "r²SCAN+rVV10", "starting_structure": "a calculated one from the Alexandria database"}, "values": {"gap_slope_with_pressure_meV_per_GPa": -74.3, "gap_slope_with_log_volume_eV": 1.63, "least_direct_gap_slope_with_log_volume_eV": 1.18, "hydrostatic_bulk_modulus_GPa": 22.0}, "ground_state": {"method": "r²SCAN+rVV10", "program": "dft", "energy_above_hull_meV_per_atom": 64, "band_gap_eV": 2.01, "magnetic_order": "none"}, "notes_on_the_results": {"notes": ["With 2% less and more volume (steps of 0.02 in ln V), and the shape and atoms relaxed, the pressure changes by +0.46 and −0.42 GPa, which is a bulk modulus of 22.0 GPa. Each 1% of volume changes a by 0.43%, b by 0.14% and c by 0.41%, and the angles too.", "The r²SCAN+rVV10 gap changes by −32 meV when squeezed and by +33 meV when stretched, so dE/d ln V is 1.63 eV and dE/dP is −74.3 meV per GPa.", "The least direct gap changes by −23 meV when squeezed and by +24 meV when stretched, so its dE/d ln V is 1.18 eV and its dE/dP is −53.5 meV per GPa.", "The remaining notes are on the crystal's structure and ground state.", "Another structure of this formula, one from Alexandria in space group Pm too but with its atoms arranged differently, lies 39 meV per atom below the crystal."]}, "run_times": {"this_property": ["r²SCAN+rVV10 relaxation in a fixed cell, 7 runs (10 atoms, 120 k-points): from 14 s (3 steps) to 45 s (6 steps) on 16 vCPUs, summing to 3.5 min.", "r²SCAN+rVV10 single point with band energies, 3 runs (10 atoms, 32 k-points): from 5 s to 13 s (both of those: bands at 49 k-points) on 16 vCPUs, summing to 28 s.", "Together these used 63 vCPU-minutes."]}}